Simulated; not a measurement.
{"formula": "C4H14F4N2Si", "space_group": "P2_1/c", "property": "effective masses", "method": {"name": "r²SCAN+rVV10 without spin–orbit coupling or phonons, as the bare bands' conductivity masses, averaged over each edge's carriers at 300 K", "program": "The DFT code and BoltzTraP2 26.3.1"}, "notes": ["A carrier's mass is the harmonic mean over directions.", "The distance to the next band is the least at one k-point, among the states within 0.1 eV of the edge.", "The remaining notes are on the crystal's structure and ground state.", "In a crystal of molecules, the gap in r²SCAN+rVV10 was typically 35 to 45% narrower than by G₀W₀ in our tests."], "caution": "Some of these results are doubtful; see the notes after them.", "structure": {"cell": {"a": 8.41, "b": 6.684, "c": 7.09, "beta": 100.56}, "sites": [["N", "4e", 0.1313, 0.0386, 0.8097], ["H", "4e", 0.0672, 0.514, 0.1832], ["H", "4e", 0.1418, 0.1889, 0.7873], ["H", "4e", 0.279, 0.7142, 0.3288], ["H", "4e", 0.3111, 0.5256, 0.0341], ["H", "4e", 0.3608, -0.0113, 0.9746], ["H", "4e", 0.3926, 0.1805, 0.6755], ["H", "4e", 0.5009, 0.5467, 0.1893], ["Si", "2a", 0, 0, 0], ["C", "4e", 0.2949, 0.5525, 0.3329], ["C", "4e", 0.38, 0.0178, 0.6739], ["F", "4e", 0.0474, 0.745, 0.5121], ["F", "4e", 0.1595, 0.0491, 0.1762]], "relaxed_in": "r²SCAN+rVV10", "starting_structure": "a measured one from the Crystallography Open Database"}, "values": {"electron_mass_mₑ": 1.3, "electron_masses_by_direction_mₑ": {"along b": 1.0, "at 8° from the normal to the bc plane": 1.2, "at 8° from c": 2.4}, "electron_density_of_states_mass_mₑ": 1.4, "effective_density_of_conduction_states_at_300_K_per_cm3": 4.2e+19, "conduction_bottom_at": "Γ", "distance_to_the_next_conduction_band_eV": 0.82, "hole_mass_mₑ": 3.3, "hole_masses_by_direction_mₑ": {"at 8° from [10−1]": 1.7, "at 2° from [101]": 6.1, "along b": 6.3}, "hole_density_of_states_mass_mₑ": 3.5, "effective_density_of_valence_states_at_300_K_per_cm3": 1.7e+20, "valence_top_at": "Γ", "distance_to_the_next_valence_band_eV": 0.06}, "ground_state": {"method": "r²SCAN+rVV10", "program": "dft", "energy_above_hull_meV_per_atom": 49, "magnetic_order": "none"}, "notes_on_the_results": {"notes": ["The remaining notes are on the crystal's structure and ground state.", "Its volume ends 7% smaller than in the measured structure from which it began. The calculation leaves out thermal and zero-point expansion."], "on_the_method": {"known_error": "We have no test on crystals of molecules or on bands as narrow as its holes', whose masses depend strongly on the functional, and whose real carriers often hop as small polarons."}}, "run_times": {"this_property": ["r²SCAN+rVV10 single point with band energies, 5 runs (50 atoms, 24 k-points): from 9 s (bands at 44 k-points) to 25 s (bands at 320 k-points) on 16 vCPUs (AMD EPYC), summing to 88 s.", "BoltzTraP2, band interpolation and Boltzmann transport (50 atoms, 10 bands, 552 irreducible k-points): 7 s on 4 vCPUs (Intel Xeon).", "Together these used 24 vCPU-minutes."]}}